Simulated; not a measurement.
{"formula": "Mg8In3Ga2", "space_group": "Cmmm", "property": "optical response and colour of a metal", "method": {"name": "r²SCAN", "program": "dft", "known_error": "In our tests on 21 metals, its reflectance near 633 nm missed the measured one by 4 percentage points in the median, but by 19 to 28 in copper, TiN and AuAl₂, and in an earlier test by 38 in VN."}, "notes": ["The spectrum is that of independent particles, without local fields or spin–orbit coupling. The free electrons' damping isn't calculated, but taken as 0.1 eV. The transitions between bands are smeared by 0.1 eV, and their lifetimes, which would smooth peaks and dips, are left out.", "A reflectance is a flat surface's at normal incidence, and the colour is that of its mirror reflection in daylight. They and ε are means over polarisations. The film is free-standing and has that mean ε, and the sunlight is AM1.5G. The sphere is far smaller than the wavelength, and a value for a range is a mean over photon energy.", "The lowest plasmon is taken as the first energy at which ε₁ rises through zero with an ε₂ under 2, or under 5 if that zero is sharp. The strongest peak of energy loss can lie far higher. Over 8 eV ε₁ often grazes zero, so the plasmon can be many eV wide, and another zero could have counted. Its energy hasn't been tested against measurement."], "structure": {"cell": {"a": 9.274, "b": 14.236, "c": 4.58}, "sites": [["Mg", "4i", 0, 0.1269, 0], ["Mg", "4i", 0, 0.3467, 0], ["Mg", "8q", 0.2505, 0.1419, 0.5], ["In", "2c", 0.5, 0, 0.5], ["In", "4g", 0.2568, 0, 0], ["Ga", "4j", 0, 0.241, 0.5]], "relaxed_in": "r²SCAN", "starting_structure": "a calculated one from the Alexandria database"}, "values": {"unscreened_plasma_energy_of_free_electrons_eV": 3.98, "least_unscreened_plasma_energy_over_polarisations_eV": 3.69, "polarisation_of_plasmon_and_onset": "along c", "lowest_plasmon_eV": 11.6, "interband_onset_eV": null, "reflectance_percent": {"450 nm": 72, "550 nm": 68, "633 nm": 63, "650 nm": 63}, "permittivity_at_633_nm": {"ε1": -2.3, "ε2": 33}, "interband_ε2": {"0.5 eV": 76, "0.75 eV": 46, "1 eV": 31, "1.25 eV": 36, "1.5 eV": 35, "2 eV": 33, "3 eV": 14, "5 eV": 2.1}, "plasmonic_quality_−ε1/ε2_at_633_nm": 0.07, "colour_CIELAB": {"L*": 85, "a*": -2, "b*": -5, "C*": 5}, "sunlight_absorbed_by_an_opaque_piece_percent": 34, "daylight_through_a_10_nm_film_percent": 11, "width_of_hyperbolic_range_eV": 0.0, "absorption_of_a_small_sphere_in_water_um2_per_um3": {"400 to 700 nm": 8.7, "700 to 1350 nm": 4.1}, "mean_interband_ε2_from_800_to_2500_nm": 41}, "ground_state": {"method": "r²SCAN", "program": "dft", "energy_above_hull_meV_per_atom": 43, "magnetic_order": "none"}, "notes_on_the_results": {"notes": ["The free electrons' plasma energy is 3.98 eV (4.1 along a, 3.7 along b and 4.2 along c). The plasmon is given for light polarised along c, where the crystal conducts best. That polarisation's ε₁ first rises through zero at 1.11 eV, but with an ε₂ of 24 that is too damped to count as a plasmon. The lowest zero that is sharp, or has little loss, is the plasmon at 11.60 eV.", "For light polarised along c, the ε₂ of the transitions between bands is already over 1 at 0.3 eV, the lowest energy that is looked at, so no onset is given. A clear window, in which it stays under 1 just above the plasmon, is looked for only where the plasmon lies under 5 eV.", "At 633 nm, depending on the polarisation, it reflects 64% along a, 60% along b and 64% along c, a contrast of 4 points.", "The absorption of a small sphere of it in water has no strong, clear peak between 0.5 and 5 eV, but rises to 119 μm² per μm³ by 5 eV. The sphere's plasmon needs ε₁ near −3.5 and a small ε₂.", "From 1.38 eV to 1.94 eV, ε₁ is negative for one polarisation and positive for another, and that is the widest of several such stretches. But to count as hyperbolic it has to be larger in size than ε₂ in both, and no such range is 0.05 eV wide. Within that stretch it comes nearest at 1.64 eV, where ε is 7.5 + 31i along a, −11 + 40i along b and 5.4 + 31i along c."]}, "run_times": {"this_property": ["r²SCAN single point with independent-particle optics (13 atoms, 224 k-points, 112-point k-mesh for the optics, 159 bands, k·p interpolation between the k-points): 2.4 min on 4 vCPUs (AMD EPYC)."]}}